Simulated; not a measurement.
{"formula": "MnRh4Ga3", "space_group": "Pmmm", "property": "electric field gradients and quadrupole couplings", "method": {"name": "r²SCAN", "program": "dft", "known_error": "In our tests on 74 crystals, none a known magnet or with a U, 83 quadrupole couplings lay typically 10% from the measured ones, but small ones can be far off, and in four salts with nearly degenerate d orbitals Fe's Mössbauer splittings were mostly 1.6 to 3 times too large."}, "notes": ["The gradients are for atoms at rest. Vzz is the tensor's principal value of largest size. A coupling is the size of eQVzz/h, for the isotope's tabulated quadrupole moment Q (Stone, IAEA, INDC(NDS)-0833, 2021). A site's number counts its element's sites in the structure's order.", "The gradients are those of the magnetic state, whose order, uneven filling of the orbitals or slight distortion can give a site a gradient or an asymmetry that the structure's symmetry forbids. Where it makes a site's atoms differ, the largest is given. An NQR line leaves out the hyperfine field of that order, which would split it.", "The remaining notes are on the crystal's structure and ground state.", "r²SCAN can give a metal moments that are too large, or that the real one lacks, and can choose the wrong order."], "caution": "Some of these results are doubtful; see the notes after them.", "structure": {"cell": {"a": 3.019, "b": 4.255, "c": 8.489}, "sites": [["Mn", "1a", 0, 0, 0], ["Rh", "1f", 0.5, 0.5, 0], ["Rh", "1h", 0.5, 0.5, 0.5], ["Rh", "2s", 0.5, 0, 0.2579], ["Ga", "1c", 0, 0, 0.5], ["Ga", "2r", 0, 0.5, 0.2442]], "relaxed_in": "r²SCAN", "starting_structure": "a calculated one from the Alexandria database"}, "values": {"sites": {"Mn": {"Vzz_1e21_V_per_m2": -1.61, "asymmetry": 0.67, "isotope": "55Mn", "quadrupole_coupling_size_MHz": 12.9, "highest_NQR_line_MHz": 3.6}, "Rh1": {"Vzz_1e21_V_per_m2": 2.18, "asymmetry": 0.16}, "Rh2": {"Vzz_1e21_V_per_m2": 2.34, "asymmetry": 0.28}, "Rh3": {"Vzz_1e21_V_per_m2": -0.69, "asymmetry": 0.36}, "Ga1": {"Vzz_1e21_V_per_m2": 1.58, "asymmetry": 0.72, "Vzz_axis": "along b", "isotope": "69Ga", "quadrupole_coupling_size_MHz": 6.53, "highest_NQR_line_MHz": 3.54}, "Ga2": {"Vzz_1e21_V_per_m2": 1.36, "asymmetry": 0.19, "Vzz_axis": "along a", "isotope": "69Ga", "quadrupole_coupling_size_MHz": 5.61, "highest_NQR_line_MHz": 2.82}}}, "ground_state": {"method": "r²SCAN", "program": "dft", "energy_above_hull_meV_per_atom": 21, "magnetic_order": "ferromagnetic"}, "notes_on_the_results": {"notes": ["By Löwdin's projections, Ga1's p orbital along the axis of Vzz holds 0.72 electrons, and the two across it 0.74 each on average; Ga2's p orbital along the axis of Vzz holds 0.71 electrons, and the two across it 0.78 each on average. These counts move charge from anions to cations, so they compare only between sites with like neighbours, and to about 0.03 electron. In our tests an imbalance of under 0.2 electron followed the gradient poorly.", "At Mn, Rh1, Rh2 and Rh3, a coarser mesh of k-points may change the gradient by up to a quarter, or by 0.04 × 10²¹ V/m² where it is small.", "The remaining notes are on the crystal's structure and ground state.", "The crystal lies 21 meV per atom above another structure of this formula, one built by analogy with a form of DyRh₄Ga₃, in space group R-3m."]}, "run_times": {"this_property": ["r²SCAN single point with electric field gradients, 2 runs (8 atoms, spin-polarised): 49 s (1,650 k-points) and 1.8 min (3,528 k-points) on 16 vCPUs (AMD EPYC).", "r²SCAN single point (8 atoms, 768 k-points, spin-polarised): 37 s on 16 vCPUs (AMD EPYC).", "Together these used 52 vCPU-minutes."]}}